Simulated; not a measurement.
{"formula": "Rb2PdO2", "space_group": "Immm", "property": "spin–orbit splittings at the band edges", "method": {"name": "r²SCAN with spin–orbit coupling", "program": "dft", "known_error": "In our tests on 11 semiconductors with no atom heavier than tellurium, r²SCAN's split-off energies were typically 5% under the measured ones (in Carrier and Wei, arXiv:cond-mat/0403409), while its gaps are usually too narrow, and its spin splittings have had only one test against measurement (Sakano et al., arXiv:1205.3005)."}, "notes": ["The bands, and so the gap, were made self-consistent with spin–orbit coupling, with no atom moved.", "The crystal has an inversion, which with time reversal keeps every level twofold, so no band's spins are split.", "Coordinates of k are in the reciprocal axes of the conventional cell.", "The remaining notes are on the crystal's structure and ground state.", "In our tests on compounds of Rh, Ir, Pd, Pt or Au with oxygen or a halogen, the gap in r²SCAN was typically 30 to 50% narrower than HSE06's, which may itself be too wide."], "values": {"r²SCAN_gap_without_the_coupling_eV": 1.53, "r²SCAN_gap_with_the_coupling_eV": 1.53, "valence_top_at": "zone-boundary point k = (0.5, 0, 0.5)", "conduction_bottom_at": "zone-boundary point k = (0.5, 0.5, 0.5)", "valence_spin_splitting_meV": 0, "valence_spin_splitting_coefficient_α_eV_Å": 0, "conduction_spin_splitting_meV": 0, "conduction_spin_splitting_coefficient_α_eV_Å": 0}, "structure": {"cell": {"a": 3.198, "b": 6.205, "c": 9.015}, "sites": [["Rb", "4i", 0, 0, 0.322], ["Pd", "2b", 0, 0.5, 0.5], ["O", "4g", 0, 0.2128, 0]], "relaxed_in": "r²SCAN", "starting_structure": "a calculated one, made by putting other elements into a structure from the Materials Project or the Crystallography Open Database and relaxing it with the learned potential PET-OMat"}, "ground_state": {"method": "r²SCAN", "program": "dft", "energy_above_hull_meV_per_atom": 0, "magnetic_order": "none"}, "notes_on_the_results": {"notes": ["Without the coupling, neither edge is a threefold level that lies clear of the other bands, so no split-off energy is given."]}, "run_times": {"this_property": ["r²SCAN+SOC single point with band energies (5 atoms, 128 k-points, with a search for the band edges over many further k-points): 20 s on 16 vCPUs (Intel Xeon)."]}}